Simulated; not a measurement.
{"formula": "Cs3CeBi2S6", "space_group": "C2/m", "property": "magnetic ground state among collinear orders", "method": {"name": "r²SCAN+rVV10", "program": "dft", "known_error": "On compounds of Ce, Yb and the actinides in our tests, it told rightly whether a magnet has a net moment or is an antiferromagnet in 29 of 41, and gave moments to 30 of 43 that have no magnetic order. Its competing phases and elements may have used any of our builds. Put on one zero, their energies agreed within 0.13 meV per atom in nine of ten, but about one magnetic run in fifty ended in another state."}, "notes": ["The moments are spins alone, and a site's is that within a sphere whose radius is about 0.4 of its atom's shortest bond.", "The values with spin–orbit coupling rest on a further run, with no atom moved and the spins started along c. All the others leave it out. A small change in Ce's spin doesn't show that the coupling matters little.", "r²SCAN leaves the 4f electron of trivalent Ce at the Fermi level, which can make an insulator a metal. A partly filled 4f shell has several states in r²SCAN, and a calculation can end in one that is up to 0.1 eV per atom above the lowest.", "The ground state's two gaps alone don't show whether spin–orbit coupling has inverted the bands.", "With spin–orbit coupling a gap in r²SCAN+rVV10 is usually too narrow, unless the bands are inverted, so it needn't be nearer the real one than the gap without.", "The moment on Ce is the spin alone, without the orbital moment, which opposes the spin and is usually larger."], "caution": "Some of these results are doubtful; see the notes after them.", "values": {"magnetic_order": "ferromagnetic", "kind_of_order_is_decided_in_this_method": false, "net_moment_μB_per_formula_unit": 1.0, "magnetisation_T": 0.032, "site_moments_μB": {"Ce": 1.0}, "with_spin_orbit": {"sizes_of_spin_moments_μB": {"Ce": 0.99}, "net_spin_moment_μB_per_formula_unit": 0.99}, "without_it_on_the_same_k_points": {"sizes_of_spin_moments_μB": {"Ce": 1.0}, "net_spin_moment_μB_per_formula_unit": 1.0}, "list_of_orders": [{"order": "spins opposed in 2/3 of the Ce–Ce pairs at 7.26 Å and none at 8.39 Å", "energy_meV_per_magnetic_atom": -0.2}, {"order": "spins opposed in 2/3 of the Ce–Ce pairs at 7.26 Å and all at 8.39 Å", "energy_meV_per_magnetic_atom": -0.2}, {"order": "spins opposed in none of the Ce–Ce pairs at 7.26 Å and all at 8.39 Å", "energy_meV_per_magnetic_atom": 0.0}, {"order": "parallel spins", "energy_meV_per_magnetic_atom": 0}]}, "structure": {"cell": {"a": 7.263, "b": 12.58, "c": 8.389, "beta": 106.77}, "sites": [["Cs", "2a", 0, 0, 0], ["Cs", "4g", 0, 0.3328, 0], ["Ce", "2d", 0, 0.5, 0.5], ["Bi", "4h", 0, 0.1666, 0.5], ["S", "4i", 0.2277, 0, 0.6901], ["S", "8j", 0.2312, 0.3322, 0.6901]], "relaxed_in": "r²SCAN+rVV10", "starting_structure": "a calculated one from the Alexandria database"}, "ground_state": {"method": "r²SCAN+rVV10", "program": "dft", "energy_above_hull_meV_per_atom": 0}, "notes_on_the_results": {"notes": ["By their coarse meshes of k-points, the list's energies can be several meV off.", "The magnetic order is undecided, since the lowest states are too close to rank with confidence. One of them has opposed spins and no net moment, and the values are for another. The spins lie 7.3 Å or more apart and hardly couple, so they would be paramagnetic at all but the lowest temperatures.", "This is the lowest state found from seven collinear starts. The list's distances and energies, per Ce, are from rougher runs with fewer k-points, on the structure relaxed from parallel spins. With the full k-points, and relaxed only where that promised a gain, the best other state lies 0.2 meV per Ce higher. The list leaves out the state without moments, which lies at +668.", "Beside the open 4f shell of trivalent Ce, the gap in r²SCAN+rVV10 usually opens at the 4f levels, and one of this size was typically a third of HSE06's in our tests."]}}